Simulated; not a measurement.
{"formula": "SrBi2O4", "space_group": "C2/m", "property": "Bader charges", "method": {"name": "r²SCAN+rVV10, with Bader's analysis of the density", "program": "our DFT code", "known_error": "In our tests on over 100 crystals, our DFT code's and VASP's mean charges of an element differed by 0.01 e in the median, and by about 0.3 e at most, in perchlorates, where our DFT code's match a calculation with all the electrons."}, "notes": ["Sites are numbered by element in the order of the structure's list, and are given only where an element's atoms differ by 0.05 e or more.", "A Bader charge is not an oxidation state: in a salt it's usually smaller, and in an alloy it also counts how the atoms share the space.", "Our own script averages the atoms' charges, and gives any maximum of the density on a bond between two like atoms of a non-metal or metalloid to those atoms.", "The values leave out spin–orbit coupling.", "The remaining notes are on the crystal's structure and ground state.", "Without spin–orbit coupling, a wide gap in r²SCAN+rVV10 of an oxide of Bi is typically within about 10% of the measured edge of absorption.", "With spin–orbit coupling a gap in r²SCAN+rVV10 is usually too narrow, so it needn't be nearer the real one than the gap without."], "structure": {"cell": {"a": 19.22, "b": 4.328, "c": 5.991, "beta": 93.55}, "sites": [["Sr", "4i", 0.2349, 0, 0.2605], ["Bi", "4i", 0.101, 0, 0.812], ["Bi", "4i", 0.4248, 0, 0.7258], ["O", "4i", 0.0914, 0, 0.1713], ["O", "4i", 0.2056, 0, 0.8501], ["O", "4i", 0.3268, 0, 0.5764], ["O", "4i", 0.4057, 0, 0.074]], "relaxed_in": "r²SCAN+rVV10", "starting_structure": "a calculated one from the Materials Project"}, "values": {"mean_charges_e": {"Sr": 1.64, "Bi": 1.75, "O": -1.28}, "charges_of_unlike_sites_e": {"O1": -1.27, "O2": -1.3, "O3": -1.32, "O4": -1.25}, "mean_basin_volumes_Å3": {"Sr": 16.9, "Bi": 23.1, "O": 15.3}}, "ground_state": {"method": "r²SCAN+rVV10", "program": "our DFT code", "energy_above_hull_meV_per_atom": 0, "magnetic_order": "none"}, "run_times": {"this_property": ["Our DFT code, r²SCAN+rVV10 single point with Bader charges (14 atoms, 160 k-points): 12 s on 16 vCPUs (Intel Xeon)."]}}